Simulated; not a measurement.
{"formula": "Cs2GaBSe4", "space_group": "C2", "property": "Bader charges", "method": {"name": "r²SCAN+rVV10, with Bader's analysis of the density", "program": "our DFT code", "known_error": "In our tests on over 100 crystals, our DFT code's and VASP's mean charges of an element differed by 0.01 e in the median, and by about 0.3 e at most, in perchlorates, where our DFT code's match a calculation with all the electrons."}, "notes": ["A Bader charge is not an oxidation state: in a salt it's usually smaller, and in an alloy it also counts how the atoms share the space.", "Our own script averages the atoms' charges, and gives any maximum of the density on a bond between two like atoms of a non-metal or metalloid to those atoms.", "The remaining notes are on the crystal's structure and ground state.", "The gap in r²SCAN+rVV10 is typically 20 to 30% too narrow, by our tests."], "structure": {"cell": {"a": 7.351, "b": 12.436, "c": 5.966, "beta": 113.71}, "sites": [["Cs", "2a", 0, 0, 0], ["Cs", "2b", 0, 0.2834, 0.5], ["Ga", "2a", 0, 0.6426, 0], ["B", "2b", 0, 0.646, 0.5], ["Se", "4c", 0.1684, 0.7438, 0.8005], ["Se", "4c", 0.1698, 0.5465, 0.373]], "relaxed_in": "r²SCAN+rVV10", "starting_structure": "a calculated one from the Open Quantum Materials Database"}, "values": {"mean_charges_e": {"Cs": 0.81, "Ga": 1.05, "B": 0.79, "Se": -0.87}, "mean_basin_volumes_Å3": {"Cs": 39.0, "Ga": 14.4, "B": 7.1, "Se": 37.5}}, "ground_state": {"method": "r²SCAN+rVV10", "program": "our DFT code", "energy_above_hull_meV_per_atom": 51, "magnetic_order": "none"}, "run_times": {"this_property": ["Our DFT code, r²SCAN+rVV10 single point with Bader charges (8 atoms, 150 k-points): 79 s on 4 vCPUs (Intel Xeon)."]}}